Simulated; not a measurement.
{"formula": "Ba2La3Ti3NbO15", "space_group": "P3c1", "property": "effective masses", "method": {"name": "r²SCAN without spin–orbit coupling or phonons, as the bare bands' conductivity masses, averaged over each edge's carriers at 300 K", "program": "The DFT code and BoltzTraP2 26.3.1"}, "notes": ["A carrier's mass is the harmonic mean over directions.", "The distance to the next band is the least at one k-point, among the states within 0.1 eV of the edge.", "Values are capped at 50 mₑ. A heavier mass is only rough, and the interpolation's noise can make it far too light.", "The remaining notes are on the crystal's structure and ground state.", "In a wide-gap oxide of Ti, V, Nb, Ta, Mo or W, the gap in r²SCAN is typically 0 to 15% below the measured edge of absorption, by our tests."], "caution": "Some of these results are doubtful; see the notes after them.", "structure": {"cell": {"a": 5.628, "c": 23.19}, "sites": [["Ba", "2a", 0, 0, 0], ["Ba", "2b", "1/3", "2/3", 0.0714], ["La", "2a", 0, 0, 0.1735], ["La", "2b", "1/3", "2/3", 0.3859], ["La", "2c", "2/3", "1/3", 0.2812], ["Ti", "2a", 0, 0, 0.3307], ["Ti", "2b", "1/3", "2/3", 0.2314], ["Ti", "2c", "2/3", "1/3", 0.1293], ["Nb", "2c", "2/3", "1/3", 0.4361], ["O", "6d", 0.0062, 0.4677, 0.4715], ["O", "6d", 0.1099, 0.3337, 0.2848], ["O", "6d", 0.3329, 0.1373, 0.0954], ["O", "6d", 0.3377, 0.1116, 0.8752], ["O", "6d", 0.4497, 0.0015, 0.6922]], "relaxed_in": "r²SCAN", "starting_structure": "a calculated one from the Materials Project"}, "values": {"electron_mass_mₑ": 3.6, "electron_masses_by_direction_mₑ": {"in the ab plane": 2.4, "along c": "over 50"}, "electron_density_of_states_mass_mₑ": 7.3, "effective_density_of_conduction_states_at_300_K_per_cm3": 5e+20, "conduction_bottom_at": "Γ", "distance_to_the_next_conduction_band_eV": 0.0, "hole_mass_mₑ": 3.0, "hole_masses_by_direction_mₑ": {"in the ab plane": 2.0, "along c": "over 50"}, "hole_density_of_states_mass_mₑ": 3.4, "effective_density_of_valence_states_at_300_K_per_cm3": 1.6e+20, "valence_top_at": "Γ", "distance_to_the_next_valence_band_eV": 0.0}, "ground_state": {"method": "r²SCAN", "program": "dft", "energy_above_hull_meV_per_atom": 7, "magnetic_order": "none"}, "notes_on_the_results": {"notes": ["Electrons, whose edge lies at Γ: 2.43 mₑ in the ab plane and 310 along c, with a harmonic mean of 3.64. Their density-of-states mass, with all bands and valleys, is 7.31 mₑ. At the edge's own wavevector, the next band lies 0.01 eV higher. Among the states within 0.1 eV of the edge, that vertical distance falls to zero.", "Holes, whose edge lies at Γ: 2.03 mₑ in the ab plane and 170 along c, with a harmonic mean of 3.03. Their density-of-states mass, with all bands and valleys, is 3.37 mₑ. Two bands meet at the edge, to within 5 meV."], "on_the_method": {"known_error": "We have no test on bands as narrow as its electrons' and holes', whose masses depend strongly on the functional, and whose real carriers often hop as small polarons."}}, "run_times": {"this_property": ["r²SCAN single point with band energies, 5 runs (48 atoms, 16 k-points): from 20 s (bands at 19 k-points) to 4.5 min (bands at 320 k-points) on 16 vCPUs (AMD EPYC), summing to 12 min.", "r²SCAN single point with band energies (48 atoms, 16 k-points, bands at 1 k-point): 16 s on 4 vCPUs (AMD EPYC).", "BoltzTraP2, band interpolation and Boltzmann transport (48 atoms, 18 bands, 250 irreducible k-points): 5 s on 4 vCPUs (AMD EPYC).", "Together these used 3.3 vCPU-hours."]}}